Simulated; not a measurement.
{"formula": "YSc2Sb", "space_group": "Cmcm", "property": "magnetic moments under pressure", "method": {"name": "r²SCAN+rVV10, from cells of slightly less and more volume with the shape and atoms relaxed, at 0 K", "program": "dft", "known_error": "In our tests of r²SCAN on three strongly magnetic metals, the net moment's fall with pressure was within 12% of the measured one in two of them, but three times too small in YFe₂, and in 29 crystals whose d ln m/d ln V was 1 or more, another meta-GGA found no magnetic order in half, and typically differed by a factor of two in the rest."}, "notes": ["The values leave out spin–orbit coupling."], "caution": "The crystal's structure or ground state is in some doubt; see the notes after the results.", "values": {"log_moment_slope_with_log_volume": 1.33, "hydrostatic_bulk_modulus_GPa": 67.2}, "structure": {"cell": {"a": 4.063, "b": 11.573, "c": 8.802}, "sites": [["Y", "4c", 0, 0.0543, 0.25], ["Sc", "8f", 0, 0.3639, 0.0487], ["Sb", "4c", 0, 0.7626, 0.25]], "relaxed_in": "r²SCAN+rVV10", "starting_structure": "a calculated one from the Alexandria database"}, "ground_state": {"method": "r²SCAN+rVV10", "program": "dft", "energy_above_hull_meV_per_atom": 87, "magnetic_order": "antiferromagnetic", "kind_of_order_is_decided_in_this_method": false}, "notes_on_the_results": {"notes": ["With 2% less and more volume (steps of 0.02 in ln V), and the shape and atoms relaxed, in the same magnetic order, the pressure changes by +1.40 and −1.29 GPa, which is a bulk modulus of 67.2 GPa. Each 1% of volume changes a by 0.41%, b by 0.32% and c by 0.27%.", "The integral of the spin density's size, which is 0.55 μB per atom, changes by −2.61% when squeezed and by +2.70% when stretched, so d ln m/d ln V is 1.33.", "The remaining notes are on the crystal's structure and ground state.", "Another structure of this formula, one from Alexandria in space group Cmcm too but with its atoms arranged differently, lies 68 meV per atom below the crystal.", "The magnetic order is undecided, since the lowest states are too close to rank with confidence. DFT often gives a metal weak moments that the real one lacks, so this one's may not be real."]}, "run_times": {"this_property": ["r²SCAN+rVV10 relaxation in a fixed cell, 6 runs (16 atoms, 216 k-points, spin-polarised): from 34 s to 2.1 min (both of those: 3 steps) on 16 vCPUs, summing to 7.5 min."]}}